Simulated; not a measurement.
{"formula": "TaTe3", "space_group": "P2_1/m", "property": "plasma frequency and Fermi velocity", "method": {"name": "r²SCAN+rVV10", "program": "The DFT code and BoltzTraP2 26.3.1", "known_error": "In our tests on 28 metals, its plasma frequencies missed the measured ones by 13% in the median and were mostly too high, most of all in the magnets Fe and FeSn, at 1.7 and 2.6 times the measured."}, "notes": ["BoltzTraP2 interpolated the bands from 663 irreducible k-points. The sums over the Fermi surface are at 300 K, without spin–orbit coupling. The plasma frequency is Drude's, unscreened. All electrons are taken to have one mean free path λ, which isn't calculated. Correlations that make electrons heavier are left out."], "values": {"plasma_frequency_eV": 3.32, "rms_fermi_velocity_1e5_m_per_s": 6.8, "resistivity_times_mean_free_path_1e-16_ohm_m2": 32.5, "lowest_plasma_frequency_eV": 0.7, "highest_plasma_frequency_eV": 5.26, "resistivity_times_mean_free_path_along_best_axis_1e-16_ohm_m2": 14.2, "resistivity_times_mean_free_path_along_worst_axis_1e-16_ohm_m2": 505}, "structure": {"cell": {"a": 6.263, "b": 3.667, "c": 10.104, "beta": 102.95}, "sites": [["Ta", "2e", 0.2432, 0.25, 0.1802], ["Te", "2e", 0.4477, 0.25, 0.6766], ["Te", "2e", 0.7802, 0.25, 0.0369], ["Te", "2e", 0.9321, 0.25, 0.6611]], "relaxed_in": "r²SCAN+rVV10", "starting_structure": "a calculated one from the Alexandria database"}, "ground_state": {"method": "r²SCAN+rVV10", "program": "dft", "energy_above_hull_meV_per_atom": 58, "magnetic_order": "none"}, "notes_on_the_results": {"notes": ["The plasma frequency is 5.26 eV along a, 2.21 along b and 0.70 normal to the ab plane, with a root mean square of 3.32. On their own k-mesh, these sums have 0.26 states per eV and atom at the Fermi level.", "The resistivity times λ is 14.2 × 10⁻¹⁶ Ω m² along a, 50.4 along b and 505 normal to the ab plane, with a harmonic mean of 32.5.", "The remaining notes are on the crystal's structure and ground state.", "Another structure of this formula, one built by analogy with a form of TaSe₃, in space group P2_1/m too but with its atoms arranged differently, lies 56 meV per atom below the crystal."]}, "run_times": {"this_property": ["r²SCAN+rVV10 single point with band energies, 5 runs (8 atoms, 192 k-points): from 10 s (bands at 104 k-points) to 26 s (bands at 320 k-points) on 16 vCPUs (AMD EPYC), summing to 95 s.", "BoltzTraP2, band interpolation and Boltzmann transport, 3 runs (8 atoms, 5 bands): from 8 s (104 irreducible k-points) to 10 s (663 irreducible k-points) on 4 vCPUs (AMD EPYC), summing to 27 s.", "Together these used 27 vCPU-minutes."]}}